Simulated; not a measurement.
{"material": "amorphous Sc₀.₆Si₀.₄O₁.₇ on 4H-SiC", "family": "amorphous insulators on GaN and silicon carbide", "design": {"channel": "4H-SiC", "host": "Sc", "guest": "Si", "share": 0.4, "nitrogen": 0}, "what": "one periodic stack of amorphous Sc₀.₆Si₀.₄O₁.₇ and 4H-SiC(0001), with two interfaces", "formula": "Sc24C120H24O80Si136", "method": "Quenched from the melt with the learned potential PET-MAD, and partly relaxed in r²SCAN with the channel's inner planes held. The barriers use this stack's line-up, HSE06 edges for the channel, and dielectric-dependent PBE0 edges for the vibrating glass. The channel is two mirrored halves, whose backs are capped with hydrogen and face each other across a gap.", "check_against_measurements": {"summary": "Barriers for holes were compared with 18 photoemission values from three groups, mostly of simple oxides on GaN. A change of insulator within one group's values was 0.63 eV off, against 1.03 eV for predicting no change, but among the metal oxides alone it was hardly better than predicting no change. Barriers for electrons failed the same check (1.6 eV off, no better than no change), and oxynitrides, the interface's own dipole and the other properties are unchecked.", "properties": {"barrier for holes": {"bar": "missed, with an error in a change of 0.63 eV, where 0.5 was allowed and predicting no change gives 1.03", "least_change_taken_as_resolved": "0.65 eV"}}, "failed": {"barrier for electrons": "an error in a change of 1.63 eV, against a bar of 0.50 and 1.60 for predicting no change"}}, "known_limit": "Against 12 measured cases on GaN and SiC, ten of this method's conduction edges were within about 0.8 eV, as often high as low. MgO's was about 3 eV too low, and that of an oxide of Al and Ti 1.5 eV too high. So a change in the barrier for electrons between insulators was no better than predicting none.", "caveats": ["By our own rule, a cell is partly crystallised if its cations' strongest Bragg peak is over half a perfect crystal's. Glassy ones have 0.15 to 0.4 of it, and some lie between.", "The hybrid's gaps of these glasses can miss those of real films by about 2 eV either way. Silica's is 9.9 eV against a measured 8.9 (Afanas'ev and Stesmans, 2000), and MgO's barriers on GaN are 2.3 eV for holes and 0.1 for electrons, against a measured 1.2 and 2.8 (Supardan and colleagues, 2019)."], "quench_ps": 13.8, "partly_crystallised": false, "strongest_bragg_peak_of_the_cations": 0.243, "barriers_ev": {"electrons": 1.295, "holes": 2.61}, "r2scan_gap_at_one_k_point_ev": 2.834, "largest_force_left_ev_angstrom": 0.089, "structure_from_learned_potential": {"lattice_angstrom": [[9.228, 5.328, 0.0], [-9.228, 5.328, 0.0], [0.0, 0.0, 46.041]], "sites_fractional": [["Si", 0.0043, 0.4994, 0.5972], ["Si", 0.1662, 0.8345, 0.5953], ["Si", 0.0026, 0.0032, 0.5961], ["Si", 0.1688, 0.3326, 0.5954], ["Si", 0.3359, 0.671, 0.5948], ["Si", 0.3323, 0.1696, 0.5948], ["Si", 0.5016, 0.5082, 0.5946], ["Si", 0.6691, 0.8379, 0.5935], ["Si", 0.5043, 0.0066, 0.5947], ["Si", 0.668, 0.3412, 0.597], ["Si", 0.8361, 0.6707, 0.5957], ["Si", 0.8368, 0.1702, 0.5976], ["C", 0.1674, 0.667, 0.5824], ["C", 0.335, 0.003, 0.5815], ["C", 0.1676, 0.1677, 0.5808], ["C", 0.334, 0.503, 0.5815], ["C", 0.5012, 0.838, 0.5809], ["C", 0.5012, 0.3394, 0.5826], ["C", 0.6689, 0.6698, 0.5811], ["C", 0.8353, 0.0043, 0.5822], ["C", 0.6714, 0.1742, 0.5828], ["C", 0.8374, 0.5026, 0.583], ["C", 0.0009, 0.836, 0.5818], ["C", 0.0018, 0.3341, 0.5824], ["Si", 0.1664, 0.6662, 0.5409], ["Si", 0.3334, 0.0005, 0.5406], ["Si", 0.1666, 0.1665, 0.5404], ["Si", 0.3332, 0.5002, 0.5405], ["Si", 0.4999, 0.8342, 0.5402], ["Si", 0.5003, 0.3346, 0.5409], ["Si", 0.6671, 0.6669, 0.5403], ["Si", 0.8339, 0.0013, 0.5409], ["Si", 0.668, 0.1685, 0.5412], ["Si", 0.8343, 0.5001, 0.5413], ["Si", 0.0001, 0.834, 0.5408], ["Si", 0.9998, 0.3333, 0.5411], ["C", 0.1667, 0.5, 0.527], ["C", 0.3333, 0.8333, 0.527], ["C", 0.1667, 1.0, 0.527], ["C", 0.3333, 0.3333, 0.527], ["C", 0.5, 0.6667, 0.527], ["C", 0.5, 0.1667, 0.527], ["C", 0.6667, 0.5, 0.527], ["C", 0.8333, 0.8333, 0.527], ["C", 0.6667, 1.0, 0.527], ["C", 0.8333, 0.3333, 0.527], ["C", 0.0, 0.6667, 0.527], ["C", 0.0, 0.1667, 0.527], ["Si", 0.1667, 0.5, 0.4858], ["Si", 0.3333, 0.8333, 0.4858], ["Si", 0.1667, 1.0, 0.4858], ["Si", 0.3333, 0.3333, 0.4858], ["Si", 0.5, 0.6667, 0.4858], ["Si", 0.5, 0.1667, 0.4858], ["Si", 0.6667, 0.5, 0.4858], ["Si", 0.8333, 0.8333, 0.4858], ["Si", 0.6667, 1.0, 0.4858], ["Si", 0.8333, 0.3333, 0.4858], ["Si", 0.0, 0.6667, 0.4858], ["Si", 0.0, 0.1667, 0.4858], ["C", 0.1667, 0.6667, 0.4721], ["C", 0.3333, 0.0, 0.4721], ["C", 0.1667, 0.1667, 0.4721], ["C", 0.3333, 0.5, 0.4721], ["C", 0.5, 0.8333, 0.4721], ["C", 0.5, 0.3333, 0.4721], ["C", 0.6667, 0.6667, 0.4721], ["C", 0.8333, 0.0, 0.4721], ["C", 0.6667, 0.1667, 0.4721], ["C", 0.8333, 0.5, 0.4721], ["C", 0.0, 0.8333, 0.4721], ["C", 0.0, 0.3333, 0.4721], ["Si", 0.1667, 0.6667, 0.4311], ["Si", 0.3333, 0.0, 0.4311], ["Si", 0.1667, 0.1667, 0.4311], ["Si", 0.3333, 0.5, 0.4311], ["Si", 0.5, 0.8333, 0.4311], ["Si", 0.5, 0.3333, 0.4311], ["Si", 0.6667, 0.6667, 0.4311], ["Si", 0.8333, 0.0, 0.4311], ["Si", 0.6667, 0.1667, 0.4311], ["Si", 0.8333, 0.5, 0.4311], ["Si", 0.0, 0.8333, 0.4311], ["Si", 0.0, 0.3333, 0.4311], ["C", 1.0, 0.5, 0.4176], ["C", 0.1667, 0.8333, 0.4176], ["C", 0.0, 0.0, 0.4176], ["C", 0.1667, 0.3333, 0.4176], ["C", 0.3333, 0.6667, 0.4176], ["C", 0.3333, 0.1667, 0.4176], ["C", 0.5, 0.5, 0.4176], ["C", 0.6667, 0.8333, 0.4176], ["C", 0.5, 1.0, 0.4176], ["C", 0.6667, 0.3333, 0.4176], ["C", 0.8333, 0.6667, 0.4176], ["C", 0.8333, 0.1667, 0.4176], ["Si", 1.0, 0.5, 0.3765], ["Si", 0.1667, 0.8333, 0.3765], ["Si", 0.0, 0.0, 0.3765], ["Si", 0.1667, 0.3333, 0.3765], ["Si", 0.3333, 0.6667, 0.3765], ["Si", 0.3333, 0.1667, 0.3765], ["Si", 0.5, 0.5, 0.3765], ["Si", 0.6667, 0.8333, 0.3765], ["Si", 0.5, 1.0, 0.3765], ["Si", 0.6667, 0.3333, 0.3765], ["Si", 0.8333, 0.6667, 0.3765], ["Si", 0.8333, 0.1667, 0.3765], ["C", 0.1667, 0.6667, 0.3628], ["C", 0.3333, 0.0, 0.3628], ["C", 0.1667, 0.1667, 0.3628], ["C", 0.3333, 0.5, 0.3628], ["C", 0.5, 0.8333, 0.3628], ["C", 0.5, 0.3333, 0.3628], ["C", 0.6667, 0.6667, 0.3628], ["C", 0.8333, 0.0, 0.3628], ["C", 0.6667, 0.1667, 0.3628], ["C", 0.8333, 0.5, 0.3628], ["C", 0.0, 0.8333, 0.3628], ["C", 0.0, 0.3333, 0.3628], ["H", 0.1667, 0.6667, 0.3395], ["H", 0.3333, 0.0, 0.3395], ["H", 0.1667, 0.1667, 0.3395], ["H", 0.3333, 0.5, 0.3395], ["H", 0.5, 0.8333, 0.3395], ["H", 0.5, 0.3333, 0.3395], ["H", 0.6667, 0.6667, 0.3395], ["H", 0.8333, 0.0, 0.3395], ["H", 0.6667, 0.1667, 0.3395], ["H", 0.8333, 0.5, 0.3395], ["H", 0.0, 0.8333, 0.3395], ["H", 0.0, 0.3333, 0.3395], ["Si", 0.9979, 0.5025, 0.0001], ["Si", 0.1648, 0.835, 0.0016], ["Si", 1.0, 0.0001, 0.0002], ["Si", 0.1624, 0.3333, 0.9994], ["Si", 0.3334, 0.6662, 0.0025], ["Si", 0.3306, 0.1652, 0.0002], ["Si", 0.4924, 0.4942, 0.9986], ["Si", 0.6626, 0.8313, 0.9986], ["Si", 0.4959, 0.9968, 0.9998], ["Si", 0.664, 0.3327, 0.0002], ["Si", 0.828, 0.6638, 1.0], ["Si", 0.8267, 0.1682, 0.9983], ["C", 0.1653, 0.6683, 0.0139], ["C", 0.3313, 0.0004, 0.0142], ["C", 0.1653, 0.1675, 0.0135], ["C", 0.3298, 0.4974, 0.0141], ["C", 0.4998, 0.8336, 0.0144], ["C", 0.496, 0.3313, 0.0133], ["C", 0.6607, 0.6633, 0.0126], ["C", 0.8318, 0.0012, 0.0116], ["C", 0.6623, 0.1646, 0.0134], ["C", 0.8311, 0.4996, 0.0139], ["C", 0.9962, 0.8317, 0.0138], ["C", 0.9953, 0.3329, 0.0126], ["Si", 0.1662, 0.667, 0.0551], ["Si", 0.3334, 0.0005, 0.055], ["Si", 0.1667, 0.1671, 0.0546], ["Si", 0.3331, 0.4993, 0.0548], ["Si", 0.5006, 0.8337, 0.0549], ["Si", 0.499, 0.333, 0.0545], ["Si", 0.6651, 0.6658, 0.0541], ["Si", 0.833, 0.0005, 0.0539], ["Si", 0.6661, 0.1662, 0.0544], ["Si", 0.833, 0.4999, 0.0547], ["Si", 0.9991, 0.8329, 0.0549], ["Si", 0.9988, 0.3329, 0.0542], ["C", 0.1667, 0.5, 0.0682], ["C", 0.3333, 0.8333, 0.0682], ["C", 0.1667, 1.0, 0.0682], ["C", 0.3333, 0.3333, 0.0682], ["C", 0.5, 0.6667, 0.0682], ["C", 0.5, 0.1667, 0.0682], ["C", 0.6667, 0.5, 0.0682], ["C", 0.8333, 0.8333, 0.0682], ["C", 0.6667, 1.0, 0.0682], ["C", 0.8333, 0.3333, 0.0682], ["C", 0.0, 0.6667, 0.0682], ["C", 0.0, 0.1667, 0.0682], ["Si", 0.1667, 0.5, 0.1094], ["Si", 0.3333, 0.8333, 0.1094], ["Si", 0.1667, 1.0, 0.1094], ["Si", 0.3333, 0.3333, 0.1094], ["Si", 0.5, 0.6667, 0.1094], ["Si", 0.5, 0.1667, 0.1094], ["Si", 0.6667, 0.5, 0.1094], ["Si", 0.8333, 0.8333, 0.1094], ["Si", 0.6667, 1.0, 0.1094], ["Si", 0.8333, 0.3333, 0.1094], ["Si", 0.0, 0.6667, 0.1094], ["Si", 0.0, 0.1667, 0.1094], ["C", 0.1667, 0.6667, 0.1231], ["C", 0.3333, 0.0, 0.1231], ["C", 0.1667, 0.1667, 0.1231], ["C", 0.3333, 0.5, 0.1231], ["C", 0.5, 0.8333, 0.1231], ["C", 0.5, 0.3333, 0.1231], ["C", 0.6667, 0.6667, 0.1231], ["C", 0.8333, 0.0, 0.1231], ["C", 0.6667, 0.1667, 0.1231], ["C", 0.8333, 0.5, 0.1231], ["C", 0.0, 0.8333, 0.1231], ["C", 0.0, 0.3333, 0.1231], ["Si", 0.1667, 0.6667, 0.1641], ["Si", 0.3333, 0.0, 0.1641], ["Si", 0.1667, 0.1667, 0.1641], ["Si", 0.3333, 0.5, 0.1641], ["Si", 0.5, 0.8333, 0.1641], ["Si", 0.5, 0.3333, 0.1641], ["Si", 0.6667, 0.6667, 0.1641], ["Si", 0.8333, 0.0, 0.1641], ["Si", 0.6667, 0.1667, 0.1641], ["Si", 0.8333, 0.5, 0.1641], ["Si", 0.0, 0.8333, 0.1641], ["Si", 0.0, 0.3333, 0.1641], ["C", 1.0, 0.5, 0.1776], ["C", 0.1667, 0.8333, 0.1776], ["C", 0.0, 0.0, 0.1776], ["C", 0.1667, 0.3333, 0.1776], ["C", 0.3333, 0.6667, 0.1776], ["C", 0.3333, 0.1667, 0.1776], ["C", 0.5, 0.5, 0.1776], ["C", 0.6667, 0.8333, 0.1776], ["C", 0.5, 1.0, 0.1776], ["C", 0.6667, 0.3333, 0.1776], ["C", 0.8333, 0.6667, 0.1776], ["C", 0.8333, 0.1667, 0.1776], ["Si", 1.0, 0.5, 0.2188], ["Si", 0.1667, 0.8333, 0.2188], ["Si", 0.0, 0.0, 0.2188], ["Si", 0.1667, 0.3333, 0.2188], ["Si", 0.3333, 0.6667, 0.2188], ["Si", 0.3333, 0.1667, 0.2188], ["Si", 0.5, 0.5, 0.2188], ["Si", 0.6667, 0.8333, 0.2188], ["Si", 0.5, 1.0, 0.2188], ["Si", 0.6667, 0.3333, 0.2188], ["Si", 0.8333, 0.6667, 0.2188], ["Si", 0.8333, 0.1667, 0.2188], ["C", 0.1667, 0.6667, 0.2324], ["C", 0.3333, 0.0, 0.2324], ["C", 0.1667, 0.1667, 0.2324], ["C", 0.3333, 0.5, 0.2324], ["C", 0.5, 0.8333, 0.2324], ["C", 0.5, 0.3333, 0.2324], ["C", 0.6667, 0.6667, 0.2324], ["C", 0.8333, 0.0, 0.2324], ["C", 0.6667, 0.1667, 0.2324], ["C", 0.8333, 0.5, 0.2324], ["C", 0.0, 0.8333, 0.2324], ["C", 0.0, 0.3333, 0.2324], ["H", 0.1667, 0.6667, 0.2557], ["H", 0.3333, 0.0, 0.2557], ["H", 0.1667, 0.1667, 0.2557], ["H", 0.3333, 0.5, 0.2557], ["H", 0.5, 0.8333, 0.2557], ["H", 0.5, 0.3333, 0.2557], ["H", 0.6667, 0.6667, 0.2557], ["H", 0.8333, 0.0, 0.2557], ["H", 0.6667, 0.1667, 0.2557], ["H", 0.8333, 0.5, 0.2557], ["H", 0.0, 0.8333, 0.2557], ["H", 0.0, 0.3333, 0.2557], ["O", 0.8408, 0.1733, 0.6338], ["O", 0.6319, 0.8514, 0.7277], ["O", 0.4637, 0.2791, 0.7371], ["Sc", 0.818, 0.5592, 0.6645], ["O", 0.6573, 0.5144, 0.9188], ["O", 0.9194, 0.3628, 0.9186], ["Si", 0.5078, 0.688, 0.6435], ["Sc", 0.3392, 0.8155, 0.941], ["O", 0.3279, 0.3244, 0.6911], ["Sc", 0.4684, 0.3473, 0.66], ["Si", 0.6093, 0.4233, 0.8222], ["O", 0.6584, 0.8319, 0.9636], ["Sc", 0.9931, 0.9035, 0.8857], ["Sc", 0.061, 0.3352, 0.7772], ["O", 0.333, 0.663, 0.9669], ["O", 0.6391, 0.3006, 0.8367], ["O", 0.967, 0.0678, 0.8736], ["Sc", 0.6701, 0.8538, 0.9218], ["Si", 0.098, 0.7676, 0.6995], ["Si", 0.1924, 0.0512, 0.8259], ["O", 0.3358, 0.1722, 0.6305], ["O", 0.1181, 0.9211, 0.8495], ["O", 0.3155, 0.8023, 0.8077], ["Sc", 0.3117, 0.4927, 0.9413], ["O", 0.3355, 0.06, 0.8092], ["Sc", 0.3682, 0.3481, 0.868], ["O", 0.1592, 0.9769, 0.9162], ["O", 0.8743, 0.1401, 0.788], ["O", 0.6506, 0.8214, 0.629], ["O", 0.1739, 0.8562, 0.9649], ["O", 0.7731, 0.5395, 0.7533], ["Si", 0.0087, 0.5288, 0.9299], ["O", 0.0736, 0.9848, 0.7992], ["Sc", 0.179, 0.6531, 0.7628], ["O", 0.8357, 0.7416, 0.8602], ["O", 0.0057, 0.0167, 0.6309], ["O", 0.1769, 0.6072, 0.9195], ["O", 0.6237, 0.0165, 0.6849], ["O", 0.8278, 0.7986, 0.9176], ["O", 0.7722, 0.1592, 0.8564], ["O", 0.5731, 0.0429, 0.8007], ["O", 0.5113, 0.0191, 0.6304], ["O", 0.0573, 0.6219, 0.6813], ["O", 0.6612, 0.3356, 0.9655], ["O", 0.508, 0.3694, 0.7945], ["Si", 0.2743, 0.6492, 0.825], ["Si", 0.9391, 0.9251, 0.704], ["Sc", 0.3114, 0.6357, 0.8825], ["O", 0.5282, 0.7259, 0.6777], ["O", 0.4568, 0.7761, 0.9129], ["O", 0.4675, 0.4715, 0.963], ["Si", 0.496, 0.7226, 0.7467], ["O", 0.6363, 0.1989, 0.9167], ["Sc", 0.2399, 0.4106, 0.7196], ["O", 0.8114, 0.9277, 0.6857], ["O", 0.8109, 0.1754, 0.9627], ["O", 0.197, 0.5305, 0.7991], ["O", 0.1704, 0.3232, 0.6303], ["O", 0.0272, 0.9999, 0.9648], ["O", 0.0928, 0.381, 0.6822], ["O", 0.1029, 0.4625, 0.7435], ["Sc", 0.6718, 0.182, 0.6594], ["Sc", 0.7574, 0.2066, 0.8125], ["O", 0.0084, 0.6902, 0.7869], ["O", 0.3575, 0.74, 0.7423], ["Si", 0.7842, 0.2102, 0.9296], ["O", 0.3156, 0.1448, 0.9631], ["O", 0.2398, 0.0364, 0.7476], ["O", 0.8303, 0.6678, 0.6307], ["O", 0.5698, 0.7616, 0.7782], ["Sc", 0.3327, 0.9959, 0.6506], ["O", 0.641, 0.4982, 0.6862], ["Si", 0.8532, 0.5338, 0.782], ["O", 0.4464, 0.249, 0.8906], ["Si", 0.8114, 0.0545, 0.875], ["O", 0.7721, 0.5531, 0.8115], ["O", 0.8763, 0.3969, 0.7883], ["O", 0.4442, 0.988, 0.8531], ["Si", 0.4229, 0.9725, 0.8182], ["O", 0.9107, 0.91, 0.7397], ["O", 0.0148, 0.4948, 0.6331], ["Sc", 0.3414, 0.221, 0.7721], ["O", 0.4569, 0.5616, 0.7345], ["O", 0.5515, 0.4957, 0.8462], ["O", 0.2387, 0.9161, 0.6901], ["O", 0.1711, 0.6219, 0.8528], ["O", 0.9431, 0.6281, 0.9184], ["Si", 0.0121, 0.4588, 0.6681], ["O", 0.5012, 0.5333, 0.6322], ["Sc", 0.7728, 0.9272, 0.775], ["Si", 0.6438, 0.8842, 0.6928], ["O", 0.4183, 0.6628, 0.8418], ["O", 0.8395, 0.3754, 0.6761], ["O", 0.162, 0.3399, 0.9641], ["O", 0.3596, 0.6754, 0.6307], ["O", 0.6839, 0.8839, 0.8732], ["Sc", 0.3105, 0.133, 0.7084], ["O", 0.0046, 0.5205, 0.965], ["O", 0.0965, 0.7422, 0.734], ["O", 0.949, 0.7798, 0.6934], ["O", 0.2423, 0.2119, 0.8368], ["O", 0.0839, 0.0731, 0.695], ["Sc", 0.5716, 0.1726, 0.8728], ["O", 0.8272, 0.6634, 0.9649], ["O", 0.3197, 0.4605, 0.8972], ["O", 0.7882, 0.0773, 0.9111], ["O", 0.1723, 0.8365, 0.6302], ["O", 0.6601, 0.3517, 0.633], ["O", 0.7881, 0.8306, 0.8107], ["Sc", 0.5344, 0.3193, 0.933], ["Si", 0.8068, 0.6459, 0.9299], ["Sc", 0.6485, 0.7292, 0.8433], ["O", 0.2019, 0.289, 0.7572], ["Sc", 0.5967, 0.4792, 0.7289], ["O", 0.4727, 0.1747, 0.6775], ["Si", 0.1651, 0.9982, 0.95], ["Sc", 0.0353, 0.1733, 0.6568], ["O", 0.4776, 0.9775, 0.9647], ["Sc", 0.0624, 0.8806, 0.7607], ["Sc", 0.9363, 0.7775, 0.8237]]}, "structure_after_r2scan": {"lattice_angstrom": [[9.228, 5.328, 0.0], [-9.228, 5.328, 0.0], [0.0, 0.0, 46.041]], "sites_fractional": [["Si", 0.0041, 0.4985, 0.5969], ["Si", 0.1661, 0.8331, 0.5952], ["Si", 0.0028, 0.0021, 0.5959], ["Si", 0.169, 0.3316, 0.5953], ["Si", 0.3362, 0.6693, 0.5946], ["Si", 0.3326, 0.1682, 0.5946], ["Si", 0.5017, 0.5063, 0.5943], ["Si", 0.669, 0.8358, 0.5935], ["Si", 0.5042, 0.0042, 0.5945], ["Si", 0.6691, 0.339, 0.5964], ["Si", 0.8363, 0.6702, 0.5953], ["Si", 0.837, 0.168, 0.5973], ["C", 0.1677, 0.6658, 0.5825], ["C", 0.3353, 0.0018, 0.5815], ["C", 0.1681, 0.1669, 0.5808], ["C", 0.3341, 0.5016, 0.5814], ["C", 0.5016, 0.8365, 0.5809], ["C", 0.5018, 0.3379, 0.5826], ["C", 0.6689, 0.6686, 0.5809], ["C", 0.8352, 0.0023, 0.5822], ["C", 0.6714, 0.1721, 0.5827], ["C", 0.8377, 0.5018, 0.5827], ["C", 0.0014, 0.8354, 0.5816], ["C", 0.002, 0.3334, 0.5825], ["Si", 0.1665, 0.6659, 0.5409], ["Si", 0.3333, 0.0001, 0.5406], ["Si", 0.1666, 0.1662, 0.5404], ["Si", 0.3331, 0.4999, 0.5405], ["Si", 0.4999, 0.834, 0.5402], ["Si", 0.5003, 0.3344, 0.5408], ["Si", 0.6671, 0.6668, 0.5402], ["Si", 0.8338, 0.0007, 0.5409], ["Si", 0.6682, 0.1681, 0.5411], ["Si", 0.8344, 0.4999, 0.5412], ["Si", 0.0002, 0.8339, 0.5408], ["Si", 0.9999, 0.3331, 0.5411], ["C", 0.1667, 0.5, 0.527], ["C", 0.3333, 0.8333, 0.527], ["C", 0.1667, 1.0, 0.527], ["C", 0.3333, 0.3333, 0.527], ["C", 0.5, 0.6667, 0.527], ["C", 0.5, 0.1667, 0.527], ["C", 0.6667, 0.5, 0.527], ["C", 0.8333, 0.8333, 0.527], ["C", 0.6667, 1.0, 0.527], ["C", 0.8333, 0.3333, 0.527], ["C", 0.0, 0.6667, 0.527], ["C", 0.0, 0.1667, 0.527], ["Si", 0.1667, 0.5, 0.4858], ["Si", 0.3333, 0.8333, 0.4858], ["Si", 0.1667, 1.0, 0.4858], ["Si", 0.3333, 0.3333, 0.4858], ["Si", 0.5, 0.6667, 0.4858], ["Si", 0.5, 0.1667, 0.4858], ["Si", 0.6667, 0.5, 0.4858], ["Si", 0.8333, 0.8333, 0.4858], ["Si", 0.6667, 1.0, 0.4858], ["Si", 0.8333, 0.3333, 0.4858], ["Si", 0.0, 0.6667, 0.4858], ["Si", 0.0, 0.1667, 0.4858], ["C", 0.1667, 0.6667, 0.4721], ["C", 0.3333, 0.0, 0.4721], ["C", 0.1667, 0.1667, 0.4721], ["C", 0.3333, 0.5, 0.4721], ["C", 0.5, 0.8333, 0.4721], ["C", 0.5, 0.3333, 0.4721], ["C", 0.6667, 0.6667, 0.4721], ["C", 0.8333, 0.0, 0.4721], ["C", 0.6667, 0.1667, 0.4721], ["C", 0.8333, 0.5, 0.4721], ["C", 0.0, 0.8333, 0.4721], ["C", 0.0, 0.3333, 0.4721], ["Si", 0.1667, 0.6667, 0.4311], ["Si", 0.3333, 0.0, 0.4311], ["Si", 0.1667, 0.1667, 0.4311], ["Si", 0.3333, 0.5, 0.4311], ["Si", 0.5, 0.8333, 0.4311], ["Si", 0.5, 0.3333, 0.4311], ["Si", 0.6667, 0.6667, 0.4311], ["Si", 0.8333, 0.0, 0.4311], ["Si", 0.6667, 0.1667, 0.4311], ["Si", 0.8333, 0.5, 0.4311], ["Si", 0.0, 0.8333, 0.4311], ["Si", 0.0, 0.3333, 0.4311], ["C", 1.0, 0.5, 0.4176], ["C", 0.1667, 0.8333, 0.4176], ["C", 0.0, 0.0, 0.4176], ["C", 0.1667, 0.3333, 0.4176], ["C", 0.3333, 0.6667, 0.4176], ["C", 0.3333, 0.1667, 0.4176], ["C", 0.5, 0.5, 0.4176], ["C", 0.6667, 0.8333, 0.4176], ["C", 0.5, 1.0, 0.4176], ["C", 0.6667, 0.3333, 0.4176], ["C", 0.8333, 0.6667, 0.4176], ["C", 0.8333, 0.1667, 0.4176], ["Si", 1.0, 0.5, 0.3765], ["Si", 0.1667, 0.8333, 0.3765], ["Si", 0.0, 0.0, 0.3765], ["Si", 0.1667, 0.3333, 0.3765], ["Si", 0.3333, 0.6667, 0.3765], ["Si", 0.3333, 0.1667, 0.3765], ["Si", 0.5, 0.5, 0.3765], ["Si", 0.6667, 0.8333, 0.3765], ["Si", 0.5, 1.0, 0.3765], ["Si", 0.6667, 0.3333, 0.3765], ["Si", 0.8333, 0.6667, 0.3765], ["Si", 0.8333, 0.1667, 0.3765], ["C", 0.1667, 0.6667, 0.3628], ["C", 0.3333, 0.0, 0.3628], ["C", 0.1667, 0.1667, 0.3628], ["C", 0.3333, 0.5, 0.3628], ["C", 0.5, 0.8333, 0.3628], ["C", 0.5, 0.3333, 0.3628], ["C", 0.6667, 0.6667, 0.3628], ["C", 0.8333, 0.0, 0.3628], ["C", 0.6667, 0.1667, 0.3628], ["C", 0.8333, 0.5, 0.3628], ["C", 0.0, 0.8333, 0.3628], ["C", 0.0, 0.3333, 0.3628], ["H", 0.1667, 0.6667, 0.3395], ["H", 0.3333, 0.0, 0.3395], ["H", 0.1667, 0.1667, 0.3395], ["H", 0.3333, 0.5, 0.3395], ["H", 0.5, 0.8333, 0.3395], ["H", 0.5, 0.3333, 0.3395], ["H", 0.6667, 0.6667, 0.3395], ["H", 0.8333, 0.0, 0.3395], ["H", 0.6667, 0.1667, 0.3395], ["H", 0.8333, 0.5, 0.3395], ["H", 0.0, 0.8333, 0.3395], ["H", 0.0, 0.3333, 0.3395], ["Si", 0.9981, 0.5003, 0.0002], ["Si", 0.165, 0.8327, 0.0017], ["Si", 0.0006, 0.9982, 1.0], ["Si", 0.1624, 0.3312, 0.9994], ["Si", 0.3335, 0.6641, 0.0024], ["Si", 0.3309, 0.1636, 0.0003], ["Si", 0.4936, 0.4932, 0.9987], ["Si", 0.6635, 0.8298, 0.9987], ["Si", 0.4959, 0.9949, 0.9997], ["Si", 0.6648, 0.3308, 0.0001], ["Si", 0.8285, 0.6617, 1.0], ["Si", 0.8275, 0.166, 0.9985], ["C", 0.1656, 0.6663, 0.0138], ["C", 0.3316, 0.9988, 0.0141], ["C", 0.1654, 0.1659, 0.0134], ["C", 0.3303, 0.4959, 0.0141], ["C", 0.4999, 0.8318, 0.0142], ["C", 0.4969, 0.3298, 0.0131], ["C", 0.662, 0.6622, 0.0126], ["C", 0.8327, 0.9997, 0.0116], ["C", 0.6626, 0.1628, 0.0133], ["C", 0.8317, 0.4981, 0.0138], ["C", 0.9962, 0.8297, 0.0137], ["C", 0.9957, 0.3313, 0.0127], ["Si", 0.1663, 0.6667, 0.055], ["Si", 0.3335, 0.0002, 0.0549], ["Si", 0.1667, 0.1669, 0.0545], ["Si", 0.3331, 0.499, 0.0548], ["Si", 0.5005, 0.8333, 0.0548], ["Si", 0.4991, 0.3326, 0.0544], ["Si", 0.6652, 0.6655, 0.0541], ["Si", 0.8333, 0.0001, 0.0538], ["Si", 0.6659, 0.1657, 0.0543], ["Si", 0.833, 0.4995, 0.0546], ["Si", 0.9991, 0.8325, 0.0547], ["Si", 0.9988, 0.3327, 0.0542], ["C", 0.1667, 0.5, 0.0682], ["C", 0.3333, 0.8333, 0.0682], ["C", 0.1667, 1.0, 0.0682], ["C", 0.3333, 0.3333, 0.0682], ["C", 0.5, 0.6667, 0.0682], ["C", 0.5, 0.1667, 0.0682], ["C", 0.6667, 0.5, 0.0682], ["C", 0.8333, 0.8333, 0.0682], ["C", 0.6667, 1.0, 0.0682], ["C", 0.8333, 0.3333, 0.0682], ["C", 0.0, 0.6667, 0.0682], ["C", 0.0, 0.1667, 0.0682], ["Si", 0.1667, 0.5, 0.1094], ["Si", 0.3333, 0.8333, 0.1094], ["Si", 0.1667, 1.0, 0.1094], ["Si", 0.3333, 0.3333, 0.1094], ["Si", 0.5, 0.6667, 0.1094], ["Si", 0.5, 0.1667, 0.1094], ["Si", 0.6667, 0.5, 0.1094], ["Si", 0.8333, 0.8333, 0.1094], ["Si", 0.6667, 1.0, 0.1094], ["Si", 0.8333, 0.3333, 0.1094], ["Si", 0.0, 0.6667, 0.1094], ["Si", 0.0, 0.1667, 0.1094], ["C", 0.1667, 0.6667, 0.1231], ["C", 0.3333, 0.0, 0.1231], ["C", 0.1667, 0.1667, 0.1231], ["C", 0.3333, 0.5, 0.1231], ["C", 0.5, 0.8333, 0.1231], ["C", 0.5, 0.3333, 0.1231], ["C", 0.6667, 0.6667, 0.1231], ["C", 0.8333, 0.0, 0.1231], ["C", 0.6667, 0.1667, 0.1231], ["C", 0.8333, 0.5, 0.1231], ["C", 0.0, 0.8333, 0.1231], ["C", 0.0, 0.3333, 0.1231], ["Si", 0.1667, 0.6667, 0.1641], ["Si", 0.3333, 0.0, 0.1641], ["Si", 0.1667, 0.1667, 0.1641], ["Si", 0.3333, 0.5, 0.1641], ["Si", 0.5, 0.8333, 0.1641], ["Si", 0.5, 0.3333, 0.1641], ["Si", 0.6667, 0.6667, 0.1641], ["Si", 0.8333, 0.0, 0.1641], ["Si", 0.6667, 0.1667, 0.1641], ["Si", 0.8333, 0.5, 0.1641], ["Si", 0.0, 0.8333, 0.1641], ["Si", 0.0, 0.3333, 0.1641], ["C", 1.0, 0.5, 0.1776], ["C", 0.1667, 0.8333, 0.1776], ["C", 0.0, 0.0, 0.1776], ["C", 0.1667, 0.3333, 0.1776], ["C", 0.3333, 0.6667, 0.1776], ["C", 0.3333, 0.1667, 0.1776], ["C", 0.5, 0.5, 0.1776], ["C", 0.6667, 0.8333, 0.1776], ["C", 0.5, 1.0, 0.1776], ["C", 0.6667, 0.3333, 0.1776], ["C", 0.8333, 0.6667, 0.1776], ["C", 0.8333, 0.1667, 0.1776], ["Si", 1.0, 0.5, 0.2188], ["Si", 0.1667, 0.8333, 0.2188], ["Si", 0.0, 0.0, 0.2188], ["Si", 0.1667, 0.3333, 0.2188], ["Si", 0.3333, 0.6667, 0.2188], ["Si", 0.3333, 0.1667, 0.2188], ["Si", 0.5, 0.5, 0.2188], ["Si", 0.6667, 0.8333, 0.2188], ["Si", 0.5, 1.0, 0.2188], ["Si", 0.6667, 0.3333, 0.2188], ["Si", 0.8333, 0.6667, 0.2188], ["Si", 0.8333, 0.1667, 0.2188], ["C", 0.1667, 0.6667, 0.2324], ["C", 0.3333, 0.0, 0.2324], ["C", 0.1667, 0.1667, 0.2324], ["C", 0.3333, 0.5, 0.2324], ["C", 0.5, 0.8333, 0.2324], ["C", 0.5, 0.3333, 0.2324], ["C", 0.6667, 0.6667, 0.2324], ["C", 0.8333, 0.0, 0.2324], ["C", 0.6667, 0.1667, 0.2324], ["C", 0.8333, 0.5, 0.2324], ["C", 0.0, 0.8333, 0.2324], ["C", 0.0, 0.3333, 0.2324], ["H", 0.1667, 0.6667, 0.2557], ["H", 0.3333, 0.0, 0.2557], ["H", 0.1667, 0.1667, 0.2557], ["H", 0.3333, 0.5, 0.2557], ["H", 0.5, 0.8333, 0.2557], ["H", 0.5, 0.3333, 0.2557], ["H", 0.6667, 0.6667, 0.2557], ["H", 0.8333, 0.0, 0.2557], ["H", 0.6667, 0.1667, 0.2557], ["H", 0.8333, 0.5, 0.2557], ["H", 0.0, 0.8333, 0.2557], ["H", 0.0, 0.3333, 0.2557], ["O", 0.8409, 0.1689, 0.6335], ["O", 0.6212, 0.8395, 0.7283], ["O", 0.4703, 0.256, 0.7368], ["Sc", 0.8156, 0.5376, 0.6602], ["O", 0.6572, 0.506, 0.9185], ["O", 0.9233, 0.3547, 0.9184], ["Si", 0.5071, 0.6833, 0.6433], ["Sc", 0.3403, 0.8116, 0.941], ["O", 0.3323, 0.3214, 0.6922], ["Sc", 0.4683, 0.3431, 0.6601], ["Si", 0.6152, 0.4085, 0.8222], ["O", 0.6595, 0.8283, 0.9636], ["Sc", 0.9976, 0.8921, 0.8859], ["Sc", 0.0646, 0.3149, 0.7776], ["O", 0.3332, 0.6594, 0.9667], ["O", 0.642, 0.284, 0.8367], ["O", 0.9709, 0.0554, 0.8734], ["Sc", 0.6706, 0.8432, 0.9222], ["Si", 0.1013, 0.7625, 0.7001], ["Si", 0.2011, 0.0353, 0.8261], ["O", 0.3371, 0.1699, 0.6304], ["O", 0.1248, 0.907, 0.85], ["O", 0.3242, 0.7862, 0.8072], ["Sc", 0.3143, 0.4883, 0.9415], ["O", 0.3416, 0.0415, 0.8087], ["Sc", 0.3728, 0.339, 0.8682], ["O", 0.1639, 0.9731, 0.9163], ["O", 0.8786, 0.1241, 0.7893], ["O", 0.6492, 0.8177, 0.6291], ["O", 0.1745, 0.8521, 0.9647], ["O", 0.7897, 0.5196, 0.7532], ["Si", 0.0103, 0.5208, 0.93], ["O", 0.0795, 0.9676, 0.8], ["Sc", 0.1777, 0.6275, 0.7618], ["O", 0.8402, 0.7307, 0.8599], ["O", 0.0065, 0.0154, 0.6309], ["O", 0.1779, 0.5998, 0.919], ["O", 0.6243, 0.007, 0.685], ["O", 0.8299, 0.7897, 0.9171], ["O", 0.7763, 0.1473, 0.8573], ["O", 0.5819, 0.0239, 0.8011], ["O", 0.5108, 0.016, 0.6302], ["O", 0.0554, 0.6173, 0.6814], ["O", 0.6633, 0.3315, 0.9652], ["O", 0.5174, 0.3549, 0.7941], ["Si", 0.2806, 0.6325, 0.8244], ["Si", 0.9392, 0.9219, 0.7058], ["Sc", 0.3134, 0.6265, 0.8826], ["O", 0.5244, 0.7158, 0.6778], ["O", 0.4579, 0.7698, 0.9128], ["O", 0.4702, 0.471, 0.9631], ["Si", 0.5027, 0.6926, 0.7461], ["O", 0.6413, 0.19, 0.9167], ["Sc", 0.255, 0.4223, 0.7204], ["O", 0.8063, 0.911, 0.6872], ["O", 0.8132, 0.1695, 0.9628], ["O", 0.2041, 0.5142, 0.7984], ["O", 0.1702, 0.3215, 0.6302], ["O", 0.0288, 0.9966, 0.9645], ["O", 0.1055, 0.3869, 0.6822], ["O", 0.0841, 0.4346, 0.7442], ["Sc", 0.6717, 0.1727, 0.6593], ["Sc", 0.7636, 0.1926, 0.8137], ["O", 0.0164, 0.675, 0.7873], ["O", 0.3403, 0.6541, 0.737], ["Si", 0.7892, 0.2017, 0.9297], ["O", 0.3168, 0.1425, 0.9629], ["O", 0.2304, 0.0276, 0.7472], ["O", 0.8302, 0.6668, 0.6303], ["O", 0.5591, 0.744, 0.7783], ["Sc", 0.3317, 0.992, 0.6502], ["O", 0.648, 0.4834, 0.6847], ["Si", 0.8627, 0.5179, 0.7833], ["O", 0.4509, 0.2387, 0.8903], ["Si", 0.8154, 0.0423, 0.8756], ["O", 0.7786, 0.539, 0.8119], ["O", 0.8844, 0.3817, 0.7907], ["O", 0.4492, 0.9727, 0.8531], ["Si", 0.4297, 0.9557, 0.8182], ["O", 0.9083, 0.9059, 0.7416], ["O", 0.0072, 0.4923, 0.6334], ["Sc", 0.3487, 0.2122, 0.7714], ["O", 0.4956, 0.5453, 0.7348], ["O", 0.5571, 0.4814, 0.8459], ["O", 0.2403, 0.911, 0.69], ["O", 0.175, 0.6059, 0.8517], ["O", 0.9425, 0.6181, 0.9181], ["Si", 0.016, 0.4555, 0.6685], ["O", 0.5011, 0.5293, 0.632], ["Sc", 0.764, 0.9136, 0.7759], ["Si", 0.6403, 0.8725, 0.6933], ["O", 0.4225, 0.646, 0.8419], ["O", 0.8436, 0.3622, 0.6765], ["O", 0.1631, 0.3369, 0.964], ["O", 0.3598, 0.6726, 0.6306], ["O", 0.688, 0.8724, 0.8733], ["Sc", 0.3095, 0.1272, 0.7082], ["O", 0.0057, 0.5155, 0.9649], ["O", 0.116, 0.7374, 0.7343], ["O", 0.9558, 0.7797, 0.6974], ["O", 0.2535, 0.1976, 0.8364], ["O", 0.0797, 0.0711, 0.6958], ["Sc", 0.5738, 0.1593, 0.8731], ["O", 0.8264, 0.6574, 0.9648], ["O", 0.3262, 0.4539, 0.8972], ["O", 0.7932, 0.0675, 0.9115], ["O", 0.1711, 0.834, 0.63], ["O", 0.6655, 0.3484, 0.6327], ["O", 0.7887, 0.812, 0.8098], ["Sc", 0.5362, 0.3097, 0.9331], ["Si", 0.8071, 0.6369, 0.93], ["Sc", 0.6534, 0.715, 0.8435], ["O", 0.2197, 0.2925, 0.757], ["Sc", 0.6167, 0.4531, 0.7277], ["O", 0.4728, 0.169, 0.6771], ["Si", 0.1671, 0.9946, 0.9502], ["Sc", 0.0358, 0.1709, 0.6565], ["O", 0.4772, 0.9744, 0.9645], ["Sc", 0.0612, 0.8656, 0.7607], ["Sc", 0.942, 0.7644, 0.8237]]}, "definitions": "The barrier for holes is the channel's valence edge less the insulator's, and that for electrons is the insulator's conduction edge less the channel's. By our own rule, the glass's valence edge passes over one filled level for every 20 anions, which in oxides usually puts it 0.2 to 0.7 eV under the highest, and with nitrogen can put it further. Its conduction edge passes over up to as many empty levels that are spread over fewer than ten atoms.", "run_times": ["r²SCAN and HSE06 on the channel's crystal (8 atoms): 8 s on 16 vCPUs (Intel Xeon).", "melt, quench and vibrations of the glass with PET-MAD, 6 runs (108 atoms): 976 to 2,361 s each on 4 vCPUs (AMD EPYC, Intel Xeon).", "r²SCAN relaxation of the glass in the DFT code, 6 runs (108 atoms): 105 to 557 s each on 16 vCPUs (AMD EPYC, Intel Xeon).", "levels of the glass in the DFT code, once with HSE06 and twice with dielectric-dependent PBE0, 6 runs (108 atoms): 223 to 431 s each on 16 vCPUs (AMD EPYC).", "melt and quench of the insulator on the channel with PET-MAD, 10 runs (288 atoms): 1,111 to 1,510 s each on 16 vCPUs (AMD EPYC).", "r²SCAN relaxation of the stack in the DFT code, 10 runs (384 atoms): 168 to 946 s each on 16 vCPUs (AMD EPYC, Intel Xeon)."]}